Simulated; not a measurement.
{"material": "amorphous SiO₂/largely crystalline HfO₂ with an oxide layer of 75% Ti and 25% Mo", "family": "dipole layers between amorphous silica and largely crystalline hafnia", "design": {"dopant": "Ti", "codopant": "Mo", "share": 25}, "added_cations_1e14_per_cm2": {"Mo": 1.81, "Ti": 5.44}, "method": "Learned potentials made this structure. NEP89 quenched the two films, and PET-MAD relaxed them, and then, with every mass set to 25 u, melted the middle of the stack at 5000 K, held it at 3200 K for 4.5 ps, cooled it to 1400 K in 9 ps and then to 100 K, and relaxed it. r²SCAN at 500 eV (PAW, Γ point, dipole correction) then relaxed it for up to 12 steps, towards 0.12 eV/Å. Atoms tagged 0 stayed where the potentials put them, and those tagged 2 moved as one body. The undoped stacks' and crystalline oxides' values were calculated beforehand in the DFT code, with the same PAW files. A threshold shift is the vacuum step of a blank, which is the same stack with a layer of HfO₂, less this stack's.", "check_against_measurements": "This method missed its check: for six elements, differences between mean shifts were 0.32 V off, where 0.25 was allowed and predicting no change gives 0.44. That supports a large change's direction, and not its size. The other quantities are unchecked. No measured shift was compared for Mo. Measured with Ti alone, in other stacks: about +0.25 V for 1 nm of its oxide (Maeng et al., Applied Physics Letters 96, 082905, 2010).", "limits": "There is no silicon channel, gate metal or fixed charge, and the layer was put at the interface by hand. The potentials have no explicit long-range electrostatics. PET-MAD's energies favour large dipoles more than r²SCAN's do, so it probably exaggerates differences between layers. The slab's free faces can set its gap. The melt's height is fixed by an assumed volume for each oxide, which the added thickness mostly repeats.", "note": "This is one small glass. Its step scatters from glass to glass by 0.6 to 1.2 V, depending on the layer, so only the mean of many is a prediction. A state's shares are as the DFT code divides it among the atoms, and another division would give other shares.", "zero_of_the_shifts": "The blank only adds HfO₂ to HfO₂, which should shift nothing, yet its vacuum step lies 0.26 ± 0.05 V from that of the stack with no layer, for an unknown cause. So the zero of these shifts is unsure by about that much, and those from the blank were mostly more negative than the measured ones. This layer's mean shift is negative from the blank and positive from the stack with no layer, so the calculation doesn't show which way it moves a threshold.", "threshold_shift_of_all_cells_V": {"mean": -0.128, "standard_error": 0.061, "cells": 125, "mean_from_the_stack_with_no_layer": 0.131}, "r2SCAN": {"vacuum_step_hafnia_less_silica_eV": -1.26, "slab_gap_eV": 2.574, "highest_filled_state_shares": {"Si": 0.0, "O": 0.94, "Hf": 0.06, "Mo": 0.0, "Ti": 0.0}, "lowest_empty_state_shares": {"Si": 0.0, "O": 0.32, "Hf": 0.02, "Mo": 0.42, "Ti": 0.24}, "threshold_shift_V": -0.832, "largest_force_left_eV_per_angstrom": 0.28, "dopants": {"Mo": {"effective_coordination_number": 4.11, "oxygen_bond_angstrom": 1.8, "share_of_its_oxygens_on_Si": 0.0, "share_of_its_oxygens_on_Hf": 0.56}, "Ti": {"effective_coordination_number": 4.59, "oxygen_bond_angstrom": 1.887, "share_of_its_oxygens_on_Si": 0.05, "share_of_its_oxygens_on_Hf": 0.68}}, "Si_O_Si_bridges": 47, "oxygens_on_one_Si": 2, "O_O_bonds": 0}, "structure_from_the_learned_potentials": {"cell_angstrom": [10.5, 10.5, 30.0], "elements": "Si O Si Si Si O O O O Si O O Si O O O O O Si O O Si O O Si Si O Si O Si O O O O Si O O Si O Si O O O Si Si O Si Si Si O Si O O O Si O O O O O O O O Si O O O O O Si O O O Hf Hf Hf Hf Hf Hf O Hf O Hf O O O O O Hf Hf O O O O Hf O O O Hf O O O O O Hf O O O O Hf Hf Hf Hf O O O O O O O O Hf O Hf O O O Hf O O O O Hf O O O O Hf O Hf O O Hf O Mo Ti O Ti O O Ti O O Ti O Ti O O O Ti O O O O O O Mo O O O", "tags": "11110110001110111110001100100110001001000111100100111100011001000011011112122121111121212221122221111212121121221211221111211221112211222222122211111111111111111111111111", "positions_angstrom": [[9.052, 8.686, 12.128], [8.79, 10.278, 12.327], [6.298, 7.743, 12.153], [2.278, 7.296, 9.779], [8.864, 7.868, 6.659], [10.059, 2.214, 12.256], [1.548, 6.136, 10.635], [5.533, 2.681, 6.996], [7.373, 4.471, 6.356], [2.384, 2.802, 9.212], [2.663, 9.661, 12.946], [9.279, 4.006, 10.607], [4.935, 4.996, 11.984], [10.433, 10.126, 8.887], [4.344, 10.057, 10.749], [8.956, 1.179, 10.159], [9.072, 8.227, 10.563], [3.406, 1.845, 10.006], [7.885, 7.502, 9.714], [9.747, 3.645, 5.707], [7.304, 3.575, 8.8], [9.928, 2.061, 6.087], [5.776, 6.254, 12.584], [0.703, 0.103, 11.383], [4.35, 5.27, 9.116], [6.373, 3.944, 7.507], [2.25, 8.513, 10.827], [0.784, 9.171, 7.875], [3.167, 4.187, 8.997], [1.851, 5.654, 12.174], [0.822, 4.436, 12.305], [6.188, 0.344, 5.977], [8.029, 0.079, 7.823], [1.421, 7.861, 8.56], [0.091, 3.427, 11.319], [2.064, 2.247, 7.748], [4.922, 0.519, 8.33], [5.679, 1.982, 12.5], [10.311, 8.581, 6.738], [8.949, 4.845, 6.489], [3.718, 6.763, 9.196], [1.755, 6.68, 13.403], [6.668, 7.488, 15.807], [8.5, 4.546, 9.338], [4.708, 0.898, 9.927], [1.906, 10.106, 7.192], [2.13, 1.106, 6.615], [9.748, 0.816, 11.542], [5.07, 1.144, 6.83], [5.334, 5.141, 7.847], [4.168, 9.958, 12.373], [5.231, 8.792, 12.779], [5.869, 1.645, 10.885], [7.86, 5.914, 9.873], [7.746, 10.481, 6.217], [3.649, 1.097, 6.032], [9.071, 6.394, 5.984], [5.244, 4.921, 10.411], [5.296, 3.587, 12.694], [9.815, 1.931, 7.716], [0.899, 1.515, 5.616], [4.513, 0.93, 12.965], [9.45, 4.824, 8.046], [9.256, 0.728, 8.655], [8.181, 7.773, 8.144], [7.981, 8.925, 5.777], [3.375, 5.166, 12.201], [6.684, 1.967, 13.771], [8.751, 1.072, 5.5], [1.419, 9.282, 11.969], [6.515, 7.944, 10.527], [1.071, 2.94, 10.122], [7.818, 5.491, 18.564], [7.059, 8.994, 24.071], [8.953, 7.336, 18.966], [8.809, 6.41, 22.972], [5.306, 1.159, 22.97], [3.342, 4.793, 20.338], [5.306, 6.408, 22.973], [5.27, 5.507, 20.671], [7.155, 4.795, 20.365], [5.38, 8.827, 20.662], [5.368, 1.705, 18.788], [4.33, 4.585, 15.39], [1.805, 10.289, 24.441], [2.817, 5.564, 18.519], [0.062, 5.002, 22.493], [1.848, 6.118, 20.907], [0.058, 8.997, 24.072], [1.806, 6.409, 22.977], [0.054, 10.251, 22.488], [8.754, 6.217, 20.826], [0.245, 0.509, 18.741], [3.555, 10.246, 22.486], [0.058, 3.745, 24.074], [7.058, 2.272, 22.682], [1.805, 2.595, 24.497], [4.018, 3.341, 19.08], [7.101, 9.812, 20.327], [1.414, 3.6, 20.25], [9.896, 2.899, 18.099], [8.808, 7.846, 24.499], [9.27, 4.703, 16.533], [5.306, 10.287, 24.442], [0.323, 9.742, 20.384], [0.058, 7.527, 22.682], [1.516, 0.971, 20.872], [6.846, 0.31, 18.597], [8.805, 10.288, 24.446], [3.717, 9.769, 20.401], [8.808, 1.159, 22.971], [3.558, 8.995, 24.07], [7.199, 9.143, 16.995], [1.807, 7.849, 24.5], [1.991, 8.823, 20.692], [9.107, 3.69, 20.419], [7.059, 10.245, 22.486], [3.556, 7.521, 22.684], [8.966, 8.828, 20.409], [0.307, 8.514, 18.439], [1.385, 6.72, 16.39], [6.048, 3.219, 15.246], [0.057, 2.279, 22.679], [0.119, 10.15, 16.858], [0.429, 8.958, 15.242], [7.058, 7.522, 22.683], [8.804, 5.037, 24.443], [0.11, 5.081, 20.471], [8.999, 0.929, 20.837], [3.164, 8.288, 18.419], [5.307, 2.595, 24.496], [3.553, 4.994, 22.49], [10.45, 2.109, 19.997], [5.266, 0.993, 20.748], [7.055, 4.996, 22.488], [3.556, 2.272, 22.682], [5.305, 5.036, 24.446], [3.556, 3.743, 24.073], [8.809, 2.596, 24.499], [1.804, 1.161, 22.968], [3.983, 7.764, 15.954], [5.308, 7.846, 24.497], [7.057, 3.743, 24.071], [1.807, 5.038, 24.453], [3.752, 9.264, 16.974], [1.623, 6.972, 18.108], [2.383, 10.138, 16.387], [8.246, 3.688, 17.871], [5.368, 9.936, 16.475], [0.352, 1.538, 16.012], [0.636, 7.296, 14.749], [0.298, 3.859, 14.689], [6.826, 3.178, 19.192], [3.827, 4.164, 17.301], [4.869, 2.591, 16.861], [5.244, 6.221, 15.871], [0.088, 6.032, 18.729], [7.461, 2.772, 16.558], [0.118, 8.442, 12.608], [8.322, 6.213, 15.786], [8.82, 7.564, 16.949], [3.974, 0.166, 18.568], [1.99, 3.692, 16.848], [8.718, 10.248, 16.558], [9.477, 6.55, 14.489], [6.822, 5.084, 15.241], [0.345, 3.303, 16.264], [7.784, 7.953, 12.822], [5.102, 5.594, 17.498], [7.143, 8.296, 18.791]]}, "structure_after_r2SCAN": {"cell_angstrom": [10.5, 10.5, 30.0], "elements": "Si O Si Si Si O O O O Si O O Si O O O O O Si O O Si O O Si Si O Si O Si O O O O Si O O Si O Si O O O Si Si O Si Si Si O Si O O O Si O O O O O O O O Si O O O O O Si O O O Hf Hf Hf Hf Hf Hf O Hf O Hf O O O O O Hf Hf O O O O Hf O O O Hf O O O O O Hf O O O O Hf Hf Hf Hf O O O O O O O O Hf O Hf O O O Hf O O O O Hf O O O O Hf O Hf O O Hf O Mo Ti O Ti O O Ti O O Ti O Ti O O O Ti O O O O O O Mo O O O", "tags": "11110110001110111110001100100110001001000111100100111100011001000011011112122121111121212221122221111212121121221211221111211221112211222222122211111111111111111111111111", "positions_angstrom": [[9.134, 8.609, 12.127], [8.854, 10.203, 12.322], [6.351, 7.68, 12.157], [2.284, 7.282, 9.776], [8.864, 7.868, 6.659], [10.097, 2.175, 12.275], [1.634, 6.07, 10.63], [5.533, 2.681, 6.996], [7.373, 4.471, 6.356], [2.384, 2.802, 9.212], [2.733, 9.659, 12.939], [9.278, 3.952, 10.606], [5.029, 4.883, 11.951], [10.433, 10.126, 8.887], [4.343, 10.032, 10.738], [8.991, 1.16, 10.174], [9.128, 8.183, 10.551], [3.416, 1.84, 9.999], [7.921, 7.482, 9.716], [9.747, 3.645, 5.707], [7.304, 3.575, 8.8], [9.928, 2.061, 6.087], [5.789, 6.193, 12.57], [0.759, 0.078, 11.403], [4.35, 5.27, 9.116], [6.373, 3.944, 7.507], [2.275, 8.479, 10.835], [0.784, 9.171, 7.875], [3.167, 4.187, 8.997], [1.978, 5.51, 12.128], [0.794, 4.442, 12.34], [6.188, 0.344, 5.977], [8.029, 0.079, 7.823], [1.421, 7.861, 8.56], [0.092, 3.406, 11.341], [2.064, 2.247, 7.748], [4.922, 0.519, 8.33], [5.836, 1.9, 12.404], [10.311, 8.581, 6.738], [8.949, 4.845, 6.489], [3.718, 6.763, 9.196], [2.089, 6.593, 13.312], [7.621, 6.836, 15.935], [8.512, 4.524, 9.343], [4.703, 0.872, 9.913], [1.906, 10.106, 7.192], [2.13, 1.106, 6.615], [9.793, 0.771, 11.55], [5.07, 1.144, 6.83], [5.334, 5.141, 7.847], [4.238, 9.934, 12.366], [5.299, 8.756, 12.764], [5.933, 1.561, 10.79], [7.9, 5.898, 9.888], [7.746, 10.481, 6.217], [3.649, 1.097, 6.032], [9.071, 6.394, 5.984], [5.291, 4.931, 10.371], [5.579, 3.506, 12.565], [9.815, 1.931, 7.716], [0.899, 1.515, 5.616], [4.649, 0.902, 12.94], [9.45, 4.824, 8.046], [9.256, 0.728, 8.655], [8.181, 7.773, 8.144], [7.981, 8.925, 5.777], [3.439, 4.839, 12.137], [6.992, 1.706, 13.526], [8.751, 1.072, 5.5], [1.468, 9.245, 11.997], [6.559, 7.92, 10.536], [1.09, 2.953, 10.146], [8.935, 4.696, 18.479], [8.148, 8.192, 24.068], [10.023, 6.612, 18.964], [9.898, 5.608, 22.969], [6.396, 0.357, 22.966], [4.461, 4.125, 20.352], [6.396, 5.606, 22.97], [6.401, 4.754, 20.684], [8.299, 4.013, 20.334], [6.343, 8.071, 20.61], [6.388, 1.0, 18.824], [5.171, 3.964, 15.523], [2.895, 9.487, 24.437], [3.877, 4.9, 18.545], [1.151, 4.2, 22.489], [2.914, 5.365, 20.915], [1.148, 8.195, 24.068], [2.896, 5.607, 22.973], [1.144, 9.449, 22.484], [9.827, 5.45, 20.792], [1.362, -0.24, 18.687], [4.645, 9.444, 22.482], [1.147, 2.943, 24.07], [8.148, 1.47, 22.678], [2.895, 1.793, 24.494], [5.084, 2.636, 19.16], [8.068, 9.024, 20.338], [2.482, 2.851, 20.204], [10.856, 2.098, 18.063], [9.898, 7.044, 24.496], [10.364, 3.943, 16.338], [6.396, 9.485, 24.439], [1.324, 8.984, 20.378], [1.148, 6.725, 22.678], [2.627, 0.176, 20.839], [7.838, -0.447, 18.591], [9.895, 9.486, 24.443], [4.656, 9.028, 20.392], [9.898, 0.357, 22.968], [4.647, 8.193, 24.067], [8.203, 8.534, 17.057], [2.897, 7.047, 24.497], [2.992, 8.046, 20.75], [10.199, 2.921, 20.477], [8.149, 9.443, 22.483], [4.646, 6.719, 22.681], [9.964, 8.07, 20.445], [1.312, 7.721, 18.562], [2.322, 6.109, 16.4], [6.88, 2.62, 15.283], [1.146, 1.477, 22.675], [1.117, 9.871, 16.722], [1.263, 8.456, 15.288], [8.148, 6.72, 22.679], [9.894, 4.235, 24.44], [1.203, 4.326, 20.462], [10.161, 0.155, 20.82], [4.128, 7.679, 18.45], [6.397, 1.793, 24.492], [4.643, 4.192, 22.487], [11.541, 1.374, 19.95], [6.374, 0.238, 20.747], [8.145, 4.194, 22.484], [4.646, 1.47, 22.679], [6.395, 4.234, 24.442], [4.646, 2.942, 24.07], [9.898, 1.794, 24.496], [2.894, 0.359, 22.965], [4.931, 7.111, 16.046], [6.397, 7.044, 24.493], [8.147, 2.941, 24.068], [2.897, 4.236, 24.449], [4.717, 8.67, 17.004], [2.605, 6.324, 18.135], [3.364, 9.544, 16.349], [9.268, 2.886, 17.762], [6.352, 9.278, 16.492], [1.223, 1.101, 15.684], [1.314, 6.774, 14.946], [1.941, 3.545, 14.614], [7.928, 2.411, 19.134], [4.765, 3.49, 17.381], [5.823, 1.919, 16.916], [6.159, 5.591, 15.984], [1.144, 5.251, 18.699], [8.427, 2.083, 16.393], [0.189, 8.384, 12.605], [9.171, 5.59, 15.824], [9.895, 6.873, 16.927], [4.962, -0.494, 18.574], [2.901, 2.994, 17.055], [9.708, 9.656, 16.591], [10.157, 6.024, 14.461], [7.679, 4.468, 15.243], [1.416, 2.865, 16.057], [7.858, 7.854, 12.816], [6.145, 4.895, 17.573], [8.198, 7.554, 18.778]]}, "run_times": ["melt and quench of 2 cells with the learned potential PET-MAD, 64 runs (170 atoms): 2,052 to 5,872 s each on 4 vCPUs (AMD EPYC, Intel Xeon).", "r²SCAN relaxation, 127 runs (170 atoms): 117 to 719 s each on 16 vCPUs (AMD EPYC, Intel Xeon).", "HSE06 single point, 4 runs (170 atoms): 478 to 1,026 s each on 16 vCPUs (AMD EPYC, Intel Xeon)."]}